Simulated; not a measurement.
{"formula": "FeBr2", "space_group": "P-3m1", "property": "relaxed structure and ground state", "method": {"name": "revPBE", "program": "dft", "in_general": "The crystal is relaxed with density functional theory in a plane-wave PAW code, using revPBE, a GGA functional, with spin. DFT starts from a learned potential's guess (PET-MAD or PET-OMat) where that lies near the starting structure, and from the starting structure too where the guess goes far. A few collinear magnetic orders are tried wherever a moment survives, and the relaxation keeps the starting symmetry unless such an order lowers it. All this is at 0 K, for perfectly ordered crystals, without zero-point energy, spin–orbit coupling, a Hubbard U or long-range dispersion forces.", "caveats": ["The ground state's runs didn't search the filling of the open d or f shell, so a state of lower energy, perhaps with a gap, may have been missed."]}, "caution": "Some of these results are doubtful; see the notes after them.", "structure": {"cell": {"a": 3.796, "c": 8.653}, "sites": [["Fe", "1a", 0, 0, 0], ["Br", "2d", "1/3", "2/3", 0.1728]], "relaxed_in": "revPBE", "starting_structure": "a measured one from the Crystallography Open Database", "before_relaxation": {"space_group": "P-3m1", "cell": {"a": 3.776, "c": 6.227}, "sites": [["Fe", "1a", 0, 0, 0], ["Br", "2d", "1/3", "2/3", 0.2381]]}}, "values": {"volume_Å3_per_atom": 35.99, "density_g_per_cm3": 3.32, "formation_energy_eV_per_atom": -0.442, "band_gap_eV": 0.0, "magnetic_order": "ferromagnetic", "net_spin_moment_μB_per_formula_unit": 4.0, "largest_atomic_spin_moment_μB": 3.52}, "measured": ["Measured at an unlisted temperature: a = 3.776 Å and c = 6.227 Å (Zeitschrift für Kristallographie - New Crystal Structures 216, 510, 2001; COD 8101148). The relaxed volume is 40.4% larger. In the measured cell, the relaxed fractional coordinates put the farthest atom 0.41 Å from its measured place."], "notes_on_the_results": {"notes": ["Relaxed FeBr₂: space group P-3m1, 3 atoms in the primitive cell, 35.99 Å³ per atom, 3.32 g/cm³", "Neighbours: Fe has 6 Br at 2.65 Å [FeBr₆ octahedron]. Br has 3 Fe at 2.65 Å. The shortest Fe–Fe distance is 3.80 Å.", "The strongest bonds, judged by their lengths, form layers, and the shortest contact between those is Br–Br at 6.07 Å.", "DFT ends in this structure both from the starting structure and from a learned potential's guess.", "Formation energy: −0.442 eV per atom, from ferromagnetic bcc Fe (space group Im-3m) and solid Br₂ (space group Cmce).", "Magnetism: undecided, since the lowest states are too close to rank with confidence. One has opposed spins and no net moment, and the results here are for another, which is ferromagnetic, with a net moment of 4.00 μB per formula unit (μ₀M = 0.432 T). The moments within atomic spheres, whose radii are about 0.4 of each atom's shortest bond and so grow with it, are Fe 3.52, Br 0.15 μB.", "This is the lowest state found from 16 collinear starts. On the structure relaxed from parallel spins, rougher runs with fewer k-points give the states these energies in meV per Fe, by the share of Fe–Fe pairs that are opposed: none at 3.80 Å, none at 6.58 Å and all at 8.65 Å, −0.1; none at 3.80 Å, none at 6.58 Å and half at 8.65 Å, 0.0; parallel, 0; 1/3 at 3.80 Å, 2/3 at 6.58 Å and all at 8.65 Å, +31. With each relaxed and with the full k-points, the best other state lies within 0.1 meV per Fe of it. The list leaves out further states, from +44 up.", "The Fe ions lie on a symmetry axis with their d level partly filled. Uniform strains that split it led to no clearly lower state, but no run started from a Jahn–Teller distortion that alternates from ion to ion. So revPBE could have missed a gap that needs such a distortion, or an order of the orbitals or charges.", "Band gap (revPBE): none, so it is a metal. The density of states at the Fermi level, averaged over about 0.1 eV, is 0.95 per eV per atom. Its spin polarisation is 100%, in favour of the minority spin. It is a half-metal: the majority spin has a gap of 3.59 eV, with the Fermi level 0.93 eV above the gap's lower edge."], "on_the_method": {"caveats": ["Its layers, chains or molecules are all but unbound in this functional, so its volume probably depends on where the relaxation stopped."]}}, "run_times": {"this_calculation": ["revPBE single point, 21 runs: from 2 s (3 atoms, 243 k-points, light settings) to 2.5 min (6 atoms, 96 k-points, spin-polarised, light settings) on 4 vCPUs, summing to 7.8 min.", "revPBE relaxation, 6 runs (3 atoms, spin-polarised): from 4 s (196 k-points, 2 steps) to 2.5 min (450 k-points, 18 steps) on 4 vCPUs, summing to 4.8 min.", "revPBE relaxation, 2 runs (spin-polarised, 4 steps): 14 s (6 atoms, 972 k-points) and 17 s (3 atoms, 1,944 k-points) on 16 vCPUs (AMD EPYC).", "revPBE single point with band energies, 2 runs (3 atoms, 1,944 k-points, spin-polarised): 12 s (bands at 6 k-points) and 14 s (bands at 202 k-points) on 4 vCPUs (AMD EPYC).", "Together these used 60 vCPU-minutes."]}}